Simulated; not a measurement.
{"material": "BaGeO₃/SrGeO₃ on SrTiO₃(001)", "family": "junctions of perovskite oxides", "design": {"substrate": "SrTiO3", "face": "001", "first": "BaGeO3", "second": "SrGeO3"}, "method": "PAW at 520 eV. Each layer is relaxed in r²SCAN as a strained bulk crystal. Its band edges are those of a dielectric-dependent hybrid, which is PBE0 with its share of exact exchange set once to the inverse of the layer's electronic permittivity in r²SCAN. r²SCAN adds the shifts from a finer k-mesh and from spin–orbit coupling. The potentials at the atoms of an r²SCAN superlattice line up the two layers, whose middles are held while the interfaces relax, and the barriers are the mean of its two interfaces'.", "check_against_measurements": {"summary": "The barrier for holes was compared with five measured junctions (Schafranek et al., 2011; Treske et al., 2015; Baniecki et al., 2017; Kim et al., 2019; Hoffmann et al., 2026), which are too few for a verdict. Two of the five are photoemission values that their authors think 0.3 and 0.4 eV too small, and two more junctions were left out since laboratories disagree. Its mean error was 0.58 eV in a value, more than the measured values' mean size of 0.34 eV, and 0.43 eV in a change between two junctions, which beats predicting no change (0.73 eV) only through one of the five. Two barriers calculated as 1.1 eV were measured as 0.16 and 0.30 eV, and one calculated as −0.54 eV as 0.15 eV. HSE06, which hadn't been chosen beforehand, did better on the same five, with 0.37 eV in a value and 0.16 eV in a change. The barrier for electrons did worse than predicting no change, with a mean error of 1.2 eV on six junctions, whose values were derived from valence offsets and gaps, or from tunnelling fits that their authors call underestimates (Kim et al., 2017 and 2019; Cho et al., 2021). Alloys and the gaps are unchecked.", "properties": {"barrier for holes": {"bar": "missed, with too few cases, an error in a change of 0.43 eV, against a bar of 0.35 and 0.73 for predicting no change, and an error in a value of 0.58 eV, against a bar of 0.17", "least_change_taken_as_resolved": "0.75 eV"}}, "failed": {"barrier for electrons": "an error in a change of 0.83 eV, against a bar of 0.13 and 0.27 for predicting no change"}}, "no_result": "A layer has next to no gap in r²SCAN, so it has no permittivity to set the hybrid by.", "run_times": ["r²SCAN relaxation of a strained layer in the DFT code, 4 runs (20 atoms): 21 to 44 s each on 16 vCPUs (AMD EPYC, Intel Xeon).", "r²SCAN bands and permittivity of a strained layer in the DFT code, with no result: 12 s on 16 vCPUs (Intel Xeon).", "r²SCAN bands and permittivity of a strained layer in the DFT code (20 atoms): 182 s on 16 vCPUs (Intel Xeon).", "r²SCAN relaxation of the superlattice (120 atoms): 272 s on 16 vCPUs (Intel Xeon)."]}